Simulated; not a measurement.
{"title": "A matched pair for the selective deposition of Mo: MoOF₄, with no inhibitor, on Pt(111) and on SiO₂", "precursor": "MoOF₄ [tetrafluorooxomolybdenum]", "co-reactant": "H₂ [hydrogen]", "series": ["Selective deposition: MoOF₄ [tetrafluorooxomolybdenum], with no inhibitor, on two surfaces. The first is each member in turn, and the second is amorphous SiO₂ with 4.1 OH per nm²", "Selective deposition: each precursor, with no inhibitor, on two surfaces. The first is bare Pt(111), and the second is amorphous SiO₂ with 4.1 OH per nm²"], "method": "Plane-wave PAW DFT, on periodic slabs. Learned potentials quenched any glass and proposed the poses and paths, and r²SCAN+rVV10 refined the lowest, so it gives the structures, bond lengths and charges. The other functionals' energies are single points on those structures, with hybrids only where the slab has a gap. A lower pose or path may exist, and only a few sorts of first reaction were searched.", "known_errors": "Such calculations failed our test of whether they predict a measured selectivity. A kinetic rule, which we fixed beforehand, turned their energies into a call of growth on one surface, on the other, or with no selectivity. It was right for 22 of 50 published cases (44%), where always saying “no selectivity” is right for 25. Of the 25 selective cases it got 6 and had 3 backwards, and it called 9 of the other 25 selective. Where all the functionals agreed it was right for 19 of 38. On 24 further cases it got 11, as does that same guess. This tests the slabs, the energies and that rule together, and says nothing of any one energy's accuracy. The simpler comparisons of rates that are given here weren't tested themselves, and neither they nor the methods' agreement should be read as a forecast of whether or where a film grows. Each surface is one small, ideal patch, which is taken to stay as it is. A rate is that of the most reactive site that was found, however scarce, so a face with few such sites can seem as reactive as one with many. Steps, grain boundaries, dirt, later reactions, the precursor's decomposition in the gas and the growth of nuclei are left out, so a ratio of first steps' rates isn't a film's selectivity. This method's transition states missed our check against measurements: r²SCAN+rVV10 put 18 of 19, mostly of small molecules on silicon and metals, lower against the gas than experiments do, and was off by 0.38 eV on average (76% of their mean size, or 3.7 decades in a rate at 250 °C), and rev-vdW-DF2 by 0.30 eV (59%). A second check judged r²SCAN+rVV10's mean errors by pass marks that we fixed beforehand. Its measurements are mostly of small molecules, and its desorptions mostly of weakly bound ones, near 200 K. The 55 free-energy barriers to desorption from metals were 22% off, mostly too high, which passes, but is no better than guessing one value for all (rev-vdW-DF2 was 30% off, mostly too low, and misses). Without Au and Ag r²SCAN+rVV10's error is 32%, which would miss. The 31 on bare oxides and graphite were 18% off, which passes (rev-vdW-DF2 was 29% off, and misses). The 20 prefactors of desorption were 1.5 decades off, mostly too high, which only just passes, but is no better than guessing one value for all. The 16 free-energy barriers to a first reaction on metals were 26% off, mostly too low, which misses (rev-vdW-DF2 was 26% off, mostly too low, and misses). The 14 free-energy barriers to a layer's decomposition on metals were 51% off, mostly too high, which misses, and is no better than guessing one value for all (rev-vdW-DF2 was 50% off, and misses). The worst was four times too high, in a perfect layer that left its fragments no free site, and 3 more layers gave no value. The 10 chances that a precursor reacts at a collision were 4.2 decades off, too high in 8, which misses, and is no better than guessing one value for all (rev-vdW-DF2 was 4.0 decades off, too high in 8, and misses). About half of those references are our estimates from the dose that saturates a face, whereas the calculation is for its best site. The 12 chances that H₂ or CH₄ reacts at a collision with a metal were 1.6 decades off, too high in 12, which passes (rev-vdW-DF2 was 1.0 decades off, too high in 10, and passes). The 43 full layers' densities were 27% off, which misses. On metals the outcome was right for 42 of 43 molecules that react on heating, and 18 of 27 that leave whole, which misses. Another 5 of its slowest cases hadn't ended. No rate was checked for a precursor of Mo, Ru or Hf, on a native oxide, or for any precursor on a layer. The SiO₂ slab isn't in its lowest form. The values here count from the slab as it was prepared, unless they say otherwise.", "definitions": "Energies are electronic ones, in eV, with no zero-point term. A binding energy, a top and a reaction energy count from the surface and the molecule apart, and are negative where they lie lower. A reaction's top is its highest saddle, or what stands in for one, and its products may lie higher still. Its barrier is that top above the whole molecule's bound state, as it's given. No barrier was searched between that state and the gas or a path's start, so the desorption barrier is taken as the binding's size. A reaction's values are those of the site where its path was followed, and its product may lie lower at another. A table of the fastest reaction's rates takes each method's own fastest at each temperature. A star marks what is bound to the surface, and ·H a molecule or ligand that has taken up a hydrogen.", "rates": {"about": "Rates are by transition-state theory, from each named method's energies on r²SCAN+rVV10's structures, with a value for each temperature. The spread is the range of the methods' logarithms. rev-vdW-DF2 and optB88-vdW are close kin, so their agreement shows little. Gases are ideal, with their translation, rigid rotation, symmetry number and spin. Calculated vibrations are r²SCAN+rVV10's harmonic ones, of the whole molecule and of the surface's light atoms that it engages. A small imaginary one counts as real, and any under 50 cm⁻¹ is raised to that. Estimated vibrations come from a rule of ours, which turns a gas's rigid motions into soft vibrations and is fitted to calculated ones, so their prefactors are only typical ones. On 919 calculated states, most of them outside that fit, it misses the free energy's thermal part by 12% on average (about 13-fold in a rate at 280 °C), and by far more with bulky ligands, so it's shifted to match a like calculated state where there is one. Where H₂ meets a precursor's fragment, the estimate for a top or an added product is instead the median of the like calculated ones, which misses those by 7% on average. Every site is taken to cover 0.2 nm², to match the calculated one, to ignore its neighbours and to trap each molecule that strikes it while it's empty. Desorption follows from that by detailed balance. “At once” marks a constant over kT/h, about 10¹³ s⁻¹, where this theory fails and no spread is given. A reaction's rate is how fast an unreacted site is converted for good, if that were its only reaction. A product can fall back until its by-product leaves, or until a further step uses it up, which is assumed to take a second. Only the time that a site spends unreacted is counted, so a rate can exceed that step's. A reaction with no barrier, whose product lies below the bound molecule, is taken straight from the gas, with no wait as that molecule, so its rate is an upper limit. An H atom that splits off an arriving molecule on a metal is assumed not to return. The rate includes the wait for a molecule, so it can't exceed the collisions, and methods that all reach that limit may still differ on the barrier. Tunnelling, other conformers and a weakly bound molecule's free gliding are left out, so the spread isn't the whole error. These are single steps on an ideal face, and not rates of growth.", "celsius": [250, 400, 550], "pressures_Pa": {"co-reactant": 100}}, "surfaces": {"Pt(111)": {"is": "bare Pt(111)", "work_function_eV": {"r²SCAN+rVV10": 5.82}}, "SiO₂": {"is": "amorphous SiO₂ with 4.1 OH per nm²", "note": "This is one patch of 1.5 nm² of one glass, whose sites differ from each other and from other patches'. It has strained small rings, and hollows about 5 Å deep.", "slab's_band_edges_from_the_vacuum_eV": {"r²SCAN+rVV10": {"highest_filled": -8.15, "lowest_empty": -1.93}, "HSE06-D3(BJ)": {"highest_filled": -9.09, "lowest_empty": -1.75}}}}, "precursor_on_the_clean_surfaces": {"Pt(111)": {"cell": "1.07 nm², 64 atoms before the gas, 3×3 k-points and 570 eV", "doubts": ["Some of these results are doubtful; see the notes after them."], "whole_molecule": {"held_by": "1 bond between its Mo and the face's Pt", "shortest_distances_Å": {"its Mo to the face's Pt": 3.26}, "bader_charge_of_the_bound_molecule_e": -0.15, "binding_energy_eV": {"r²SCAN+rVV10": -0.67, "rev-vdW-DF2": -0.38, "optB88-vdW": -0.53, "spread": "0.29 eV (43%)"}, "vibrations": "calculated", "desorption": {"log10_prefactor_per_second_at_400_C": 15.7, "log10_rate_constant_per_second": {"r²SCAN+rVV10": [10.5, 11.7, 12.4], "rev-vdW-DF2": ["at once", "at once", "at once"], "optB88-vdW": [11.9, 12.7, "at once"]}}}, "fastest_reaction_by_r²SCAN+rVV10_at_400_C": {"equation": "MoOF₄ → MoF₄* + O*", "doubts": ["Some of these results are doubtful; see the notes after them."], "sort": "scission of its Mo–O bond", "lengths_at_its_top_Å": {"Mo–O, parting": 2.59}, "bader_charge_of_the_gas's_atoms_at_its_end_e": -0.54, "reaction_energy_eV": {"r²SCAN+rVV10": -0.17, "rev-vdW-DF2": 0.32, "optB88-vdW": 0.26, "spread": "0.49 eV (288%)"}, "vibrations": "calculated and estimated", "log10_prefactor_per_second_at_400_C": 12.1, "notes_on_the_results": {"doubts": ["By r²SCAN+rVV10 at 400 °C its product mostly falls back, so its rate rests on the assumed further step, and would be higher if that is quicker, as when its parts move apart on the metal or one of them desorbs."]}}, "other_reactions": [{"equation": "MoOF₄ → MoOF₃* + F*", "doubts": ["Some of these results are doubtful; see the notes after them."], "r²SCAN+rVV10": {"reaction_energy_eV": 0.05}, "notes_on_the_results": {"doubts": ["At 400 °C its product mostly falls back.", "Its product is only a shoulder just past the saddle, and no settled form of it was found."]}}], "notes_on_the_results": {"doubts": ["The program warned of the electronic state or energy of the bound molecule (unconfirmed nonmagnetic state)."]}}, "SiO₂": {"cell": "1.45 nm², 101 atoms before the gas, 1×1 k-points and 570 eV", "whole_molecule": {"held_by": "1 bond between its Mo and the face's O and 1 hydrogen bond between its F and the face's H", "shortest_distances_Å": {"its Mo to the face's O": 2.35, "its F to the face's H": 1.87}, "its_most_stretched_bond": "Mo–F, by 3%", "bader_charge_of_the_bound_molecule_e": -0.07, "binding_energy_eV": {"r²SCAN+rVV10": -1.06, "rev-vdW-DF2": -0.86, "optB88-vdW": -0.98, "HSE06-D3(BJ)": -0.99, "ωB97M-V": -1.02, "spread": "0.20 eV (19%)"}, "vibrations": "calculated", "desorption": {"log10_prefactor_per_second_at_400_C": 17.1, "log10_rate_constant_per_second": {"r²SCAN+rVV10": [8.1, 10.2, 11.4], "rev-vdW-DF2": [10.1, 11.7, 12.7], "optB88-vdW": [8.9, 10.7, 11.9], "HSE06-D3(BJ)": [8.8, 10.7, 11.8], "ωB97M-V": [8.5, 10.4, 11.6], "spread": [2.0, 1.5, 1.3]}}}, "fastest_reaction_by_r²SCAN+rVV10_at_400_C": {"equation": "O–H* + MoOF₄ → O–MoOF₃* + HF", "sort": "exchange of its F with the face's O–H", "lengths_at_its_top_Å": {"O–H, parting": 1.03, "H–F, forming": 1.41, "Mo–O, forming": 2.06}, "reaction_energy_with_the_by_product_in_the_gas_eV": {"r²SCAN+rVV10": -0.51, "rev-vdW-DF2": -0.34, "optB88-vdW": -0.46, "HSE06-D3(BJ)": -0.55, "ωB97M-V": -0.55, "spread": "0.21 eV (41%)"}, "desorption_barrier_of_the_by_product_eV": {"r²SCAN+rVV10": 0.29, "rev-vdW-DF2": 0.25, "optB88-vdW": 0.25, "HSE06-D3(BJ)": 0.2, "ωB97M-V": 0.18, "spread": "0.11 eV (38%)"}, "vibrations": "calculated", "log10_prefactor_per_second_at_400_C": 12.5}, "other_reactions": [{"equation": "O–H* + MoOF₄ → O–MoF₄(OH)*", "r²SCAN+rVV10": {"reaction_energy_eV": -0.4}, "notes_on_the_results": {"doubts": ["At 400 °C its product mostly falls back."]}}, {"equation": "MoOF₄ → MoOF₃* + F*, opening one of the face's Si–O bonds", "r²SCAN+rVV10": {"reaction_energy_eV": -1.48}, "notes_on_the_results": {"doubts": ["At 400 °C its product mostly falls back."]}}]}}, "co_reactant_on_the_clean_surface": {"Pt(111)": {"cell": "1.07 nm², 64 atoms before the gas, 3×3 k-points and 570 eV", "doubts": ["Some of these results are doubtful; see the notes after them."], "whole_molecule": {"held_by": "no bond or hydrogen bond, going by distances", "shortest_distances_Å": {"its H to the face's Pt": 2.55}, "bader_charge_of_the_bound_molecule_e": -0.01, "binding_energy_eV": {"r²SCAN+rVV10": -0.08, "rev-vdW-DF2": -0.05, "optB88-vdW": -0.07, "spread": "0.03 eV"}, "vibrations": "calculated", "desorption": {"log10_prefactor_per_second_at_400_C": 10.8, "log10_rate_constant_per_second": {"r²SCAN+rVV10": [11.1, 11.1, 11.0], "rev-vdW-DF2": [11.4, 11.3, 11.2], "optB88-vdW": [11.2, 11.2, 11.1], "spread": [0.3, 0.2, 0.2]}}}, "fastest_reaction_by_r²SCAN+rVV10_at_400_C": {"equation": "H₂ → H* + H* (one of its paths)", "doubts": ["Some of these results are doubtful; see the notes after them."], "sort": "a reaction in which its H–H bond parts", "bader_charge_of_the_gas's_atoms_at_its_end_e": -0.01, "reaction_energy_eV": {"r²SCAN+rVV10": -1.05, "rev-vdW-DF2": -0.78, "optB88-vdW": -0.69, "spread": "0.36 eV (34%)"}, "vibrations": "calculated", "notes_on_the_results": {"doubts": ["No barrier was found on the path to its product. By r²SCAN+rVV10 at 400 °C its H could return within a second, so its rate holds only if that H is carried off."]}}, "log10_rate_of_the_fastest_reaction_per_site_per_second": {"r²SCAN+rVV10": [6.2, 6.2, 6.1], "rev-vdW-DF2": [6.2, 6.2, 6.1], "optB88-vdW": [6.2, 6.2, 6.1], "spread": [0.0, 0.0, 0.0]}, "other_reactions": [{"equation": "H₂ → H* + H* (one of its paths)", "doubts": ["Some of these results are doubtful; see the notes after them."], "r²SCAN+rVV10": {"top_eV": -0.06, "reaction_energy_eV": -1.05}, "notes_on_the_results": {"doubts": ["Its saddle is very loose, or another motion's."]}}], "notes_on_the_results": {"doubts": ["The program warned of the electronic state or energy of the bound molecule (unconfirmed nonmagnetic state)."]}}}, "run_times": {"about": "Measured hours of all the calculations that this pair draws on, most of which other records share. A card is a GPU.", "programs": ["dft", "dft", "PET-MAD-S 1.6.0", "simple-dftd3 1.7"], "r²SCAN+rVV10": {"core_hours": 500.78}, "rev-vdW-DF2": {"core_hours": 51.58}, "optB88-vdW": {"core_hours": 39.68}, "HSE06-D3(BJ)": {"core_hours": 3.21, "card_hours": 0.07}, "ωB97M-V": {"core_hours": 12.84, "card_hours": 0.14}, "searches, and other runs": {"core_hours": 209.85, "card_hours": 0.14}}}